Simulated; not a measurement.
{"formula": "Ca3Cu6Zn2", "space_group": "Im-3m", "property": "Bader charges", "method": {"name": "r²SCAN, with Bader's analysis of the density", "program": "our DFT code", "known_error": "In our tests on over 100 crystals, our DFT code's and VASP's mean charges of an element differed by 0.01 e in the median, and by about 0.3 e at most, in perchlorates, where our DFT code's match a calculation with all the electrons."}, "notes": ["A Bader charge is not an oxidation state: in a salt it's usually smaller, and in an alloy it also counts how the atoms share the space.", "Our own script averages the atoms' charges, and gives any maximum of the density on a bond between two like atoms of a non-metal or metalloid to those atoms.", "Electrons between the atoms, as in an electride, count as an atom's unless the density has a maximum there."], "structure": {"cell": {"a": 9.147}, "sites": [["Ca", "12e", 0.2891, 0, 0], ["Cu", "24h", 0, 0.3301, 0.3301], ["Zn", "8c", 0.25, 0.25, 0.25]], "relaxed_in": "r²SCAN", "starting_structure": "a calculated one from the Alexandria database"}, "values": {"mean_charges_e": {"Ca": 1.29, "Cu": -0.47, "Zn": -0.39}, "mean_basin_volumes_Å3": {"Ca": 14.8, "Cu": 17.2, "Zn": 19.6}, "electrons_outside_the_atoms_per_formula_unit": 0.27}, "ground_state": {"method": "r²SCAN", "program": "our DFT code", "energy_above_hull_meV_per_atom": 34, "magnetic_order": "none"}, "notes_on_the_results": {"notes": ["The density has maxima away from the nuclei, whose 0.27 electrons per formula unit belong to no atom.", "The basins leave out 2% of the cell, where the density is under 0.001 electrons per bohr³ or belongs to no atom."]}, "run_times": {"this_property": ["Our DFT code, r²SCAN single point with Bader charges (22 atoms, 7×7×7 k-mesh): 20 s on 16 vCPUs (Intel Xeon)."]}}